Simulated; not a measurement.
{"formula": "Mn2V2O7", "space_group": "C2/m", "property": "shifts of the vibrations at Γ with pressure", "method": {"name": "harmonic modes at Γ, from force constants by displacements in r²SCAN+U, in cells with 2% less and more volume, with the shape and atoms relaxed, in the same magnetic order", "program": "The DFT code, with our own scripts for the modes and their slopes", "known_error": "We haven't tested a magnet's slopes against measurement, but in 14 insulators without moments, half of 62 measured slopes, all under 10 cm⁻¹ per GPa, were met within 0.4."}, "notes": ["A Grüneisen parameter is −d ln ν/d ln V, and a slope is that times the frequency over the bulk modulus, both at zero pressure and 0 K.", "Under 50 cm⁻¹ neither a Grüneisen parameter nor a slope counts as a value, since a small error in the forces can change them much.", "In our tests, two codes' Grüneisen parameters differed by up to 0.15 for lines above 170 cm⁻¹, and mostly by up to 0.4 for those from 90 to 150, and none under 90 was compared. For a line near 90 cm⁻¹ that pressure softens fast, they were −5.9 and −4.4.", "Polar modes are taken at their transverse frequencies.", "The cell's angles change too, so the axes' changes needn't add up to the volume's.", "Wavevectors q are in the reciprocal axes of the conventional cell.", "The remaining notes are on the crystal's structure and ground state.", "In our tests on oxides of divalent Mn or Ni, the gap in r²SCAN with a U was mostly too narrow, by up to 1.8 eV.", "r²SCAN+U can choose the wrong magnetic order, or give one to a crystal that really has none."], "caution": "Some of these results are doubtful; see the notes after them.", "structure": {"cell": {"a": 6.583, "b": 8.743, "c": 4.983, "beta": 102.82}, "sites": [["Mn", "4g", 0, 0.311, 0], ["V", "4i", 0.2394, 0, 0.4013], ["O", "2c", 0, 0, 0.5], ["O", "4i", 0.4134, 0, 0.7189], ["O", "8j", 0.2324, 0.1624, 0.21]], "relaxed_in": "r²SCAN+U (U = 1.7 eV on Mn and 1 eV on V)", "starting_structure": "a measured one from the Crystallography Open Database"}, "values": {"highest_mode_slope_cm-1_per_GPa": -1.9, "highest_mode_gruneisen_parameter": -0.2, "least_gruneisen_parameter_of_modes_from_50_cm-1": null, "modes": [{"frequency_cm-1": 49, "symmetry": "Bu", "allowed_in": "infrared", "gruneisen_parameter": null, "slope_cm-1_per_GPa": null, "kinetic_energy_and_motion": "O 72%, V 25%; bends V₂O₇ groups"}, {"frequency_cm-1": 110, "symmetry": "Au", "allowed_in": "infrared", "gruneisen_parameter": 1.8, "slope_cm-1_per_GPa": 2.1, "kinetic_energy_and_motion": "O 82%; bends V₂O₇ groups"}, {"frequency_cm-1": 119, "symmetry": "Bg", "allowed_in": "Raman", "gruneisen_parameter": -1.9, "slope_cm-1_per_GPa": -2.4, "kinetic_energy_and_motion": "O 73%, V 23%; turns V₂O₇ groups"}, {"frequency_cm-1": 145, "symmetry": "Bg", "allowed_in": "Raman", "gruneisen_parameter": 2.7, "slope_cm-1_per_GPa": 4.2, "kinetic_energy_and_motion": "Mn 96%"}, {"frequency_cm-1": 167, "symmetry": "Bu", "allowed_in": "infrared", "gruneisen_parameter": 3.4, "slope_cm-1_per_GPa": 6.0, "kinetic_energy_and_motion": "Mn 57%, O 24%, V 18%"}, {"frequency_cm-1": 172, "symmetry": "Ag", "allowed_in": "Raman", "gruneisen_parameter": 0.38, "slope_cm-1_per_GPa": 0.7, "kinetic_energy_and_motion": "Mn 61%, O 24%, V 15%"}, {"frequency_cm-1": 181, "symmetry": "Au", "allowed_in": "infrared", "gruneisen_parameter": -1.23, "slope_cm-1_per_GPa": -2.4, "kinetic_energy_and_motion": "O 90%; bends V₂O₇ groups"}, {"frequency_cm-1": 181, "symmetry": "Bg", "allowed_in": "Raman", "gruneisen_parameter": 3.04, "slope_cm-1_per_GPa": 5.9, "kinetic_energy_and_motion": "Mn 81%, O 16%"}, {"frequency_cm-1": 201, "symmetry": "Bu", "allowed_in": "infrared", "gruneisen_parameter": 1.04, "slope_cm-1_per_GPa": 2.2, "kinetic_energy_and_motion": "O 47%, Mn 41%"}, {"frequency_cm-1": 266, "symmetry": "Ag", "allowed_in": "Raman", "gruneisen_parameter": 1.43, "slope_cm-1_per_GPa": 4.1, "kinetic_energy_and_motion": "O 52%, Mn 25%, V 23%"}, {"frequency_cm-1": 274, "symmetry": "Ag", "allowed_in": "Raman", "gruneisen_parameter": null, "slope_cm-1_per_GPa": null, "kinetic_energy_and_motion": "O 87%; bends V₂O₇ groups"}, {"frequency_cm-1": 277, "symmetry": "Au", "allowed_in": "infrared", "gruneisen_parameter": 2.09, "slope_cm-1_per_GPa": 6.2, "kinetic_energy_and_motion": "O 42%, Mn 42%, V 16%; stretches Mn–O"}, {"frequency_cm-1": 279, "symmetry": "Bg", "allowed_in": "Raman", "gruneisen_parameter": 1.66, "slope_cm-1_per_GPa": 4.9, "kinetic_energy_and_motion": "O 86%; bends V₂O₇ groups"}, {"frequency_cm-1": 285, "symmetry": "Bu", "allowed_in": "infrared", "gruneisen_parameter": 0.34, "slope_cm-1_per_GPa": 1.0, "kinetic_energy_and_motion": "O 77%, Mn 21%; bends V₂O₇ groups"}, {"frequency_cm-1": 319, "symmetry": "Bu", "allowed_in": "infrared", "gruneisen_parameter": 0.14, "slope_cm-1_per_GPa": 0.5, "kinetic_energy_and_motion": "O 71%, V 21%; bends V₂O₇ groups"}, {"frequency_cm-1": 326, "symmetry": "Ag", "allowed_in": "Raman", "gruneisen_parameter": 1.23, "slope_cm-1_per_GPa": 4.3, "kinetic_energy_and_motion": "O 65%, V 32%; bends V₂O₇ groups"}, {"frequency_cm-1": 338, "symmetry": "Bg", "allowed_in": "Raman", "gruneisen_parameter": 1.72, "slope_cm-1_per_GPa": 6.2, "kinetic_energy_and_motion": "O 58%, V 31%; stretches Mn–O"}, {"frequency_cm-1": 350, "symmetry": "Au", "allowed_in": "infrared", "gruneisen_parameter": 0.97, "slope_cm-1_per_GPa": 3.6, "kinetic_energy_and_motion": "O 92%; bends V₂O₇ groups"}, {"frequency_cm-1": 374, "symmetry": "Ag", "allowed_in": "Raman", "gruneisen_parameter": 0.63, "slope_cm-1_per_GPa": 2.5, "kinetic_energy_and_motion": "O 66%, V 31%; bends V₂O₇ groups"}, {"frequency_cm-1": 382, "symmetry": "Bg", "allowed_in": "Raman", "gruneisen_parameter": 1.88, "slope_cm-1_per_GPa": 7.7, "kinetic_energy_and_motion": "O 96%; bends V₂O₇ groups"}, {"frequency_cm-1": 401, "symmetry": "Bu", "allowed_in": "infrared", "gruneisen_parameter": 1.3, "slope_cm-1_per_GPa": 5.5, "kinetic_energy_and_motion": "O 91%; bends V₂O₇ groups"}, {"frequency_cm-1": 448, "symmetry": "Au", "allowed_in": "infrared", "gruneisen_parameter": 1.03, "slope_cm-1_per_GPa": 4.9, "kinetic_energy_and_motion": "O 96%; bends V₂O₇ groups"}, {"frequency_cm-1": 481, "symmetry": "Ag", "allowed_in": "Raman", "gruneisen_parameter": 0.49, "slope_cm-1_per_GPa": 2.5, "kinetic_energy_and_motion": "V 54%, O 46%; stretches V–O symmetrically"}, {"frequency_cm-1": 654, "symmetry": "Bu", "allowed_in": "infrared", "gruneisen_parameter": 0.0, "slope_cm-1_per_GPa": 0.0, "kinetic_energy_and_motion": "O 89%; stretches V–O"}, {"frequency_cm-1": 767, "symmetry": "Au", "allowed_in": "infrared", "gruneisen_parameter": 0.21, "slope_cm-1_per_GPa": 1.7, "kinetic_energy_and_motion": "O 63%, V 37%; stretches V–O antisymmetrically"}, {"frequency_cm-1": 770, "symmetry": "Bu", "allowed_in": "infrared", "gruneisen_parameter": 0.21, "slope_cm-1_per_GPa": 1.7, "kinetic_energy_and_motion": "O 61%, V 38%; stretches V–O antisymmetrically"}, {"frequency_cm-1": 783, "symmetry": "Ag", "allowed_in": "Raman", "gruneisen_parameter": -0.05, "slope_cm-1_per_GPa": -0.4, "kinetic_energy_and_motion": "O 74%, V 26%; stretches V–O"}, {"frequency_cm-1": 828, "symmetry": "Ag", "allowed_in": "Raman", "gruneisen_parameter": -0.05, "slope_cm-1_per_GPa": -0.5, "kinetic_energy_and_motion": "O 87%; stretches V–O"}, {"frequency_cm-1": 849, "symmetry": "Bg", "allowed_in": "Raman", "gruneisen_parameter": 0.26, "slope_cm-1_per_GPa": 2.3, "kinetic_energy_and_motion": "O 68%, V 31%; stretches V–O antisymmetrically"}, {"frequency_cm-1": 877, "symmetry": "Bu", "allowed_in": "infrared", "gruneisen_parameter": -0.2, "slope_cm-1_per_GPa": -1.9, "kinetic_energy_and_motion": "O 99%; stretches V–O"}], "bulk_modulus_GPa": 94, "percent_change_of_axes_for_1_percent_of_volume": {"a": 0.65, "b": 0.33, "c": 0.12}}, "ground_state": {"method": "r²SCAN+U", "program": "dft", "energy_above_hull_meV_per_atom": 0, "magnetic_order": "ferromagnetic"}, "notes_on_the_results": {"notes": ["The lines at 49 and 274 cm⁻¹ move too unevenly on the two sides to have a single slope. Squeezing and stretching give Grüneisen parameters of −6.95 and −35.12 at 49 cm⁻¹; 1.44 and 0.86 at 274 cm⁻¹. Any other figure for such a line is the mean of the two sides', and counts as no value.", "Its harmonic spectrum, by frozen waves, has a mode of 36i cm⁻¹ at q = (1/2, 1/2, 1/2), so the crystal may distort at 0 K, and all of this is for the undistorted structure.", "The remaining notes are on the crystal's structure and ground state.", "The gap depends on the magnetic order: on the k-points of the final runs in r²SCAN+U, an order with opposed spins at +0.5 meV per Mn has a gap about 0.3 eV wider than the given order's."]}, "run_times": {"this_property": ["r²SCAN+U relaxation in a fixed cell, 9 runs (11 atoms, 288 k-points, spin-polarised): from 16 s (1 step) to 29 s (6 steps) on 16 vCPUs (AMD EPYC), summing to 3.4 min.", "r²SCAN+U finite-difference Γ-point phonons with their ground state, 4 runs (11 atoms, spin-polarised): from 2.4 min (160 k-points) to 9.6 min (640 k-points) on 16 vCPUs (AMD EPYC), summing to 27 min.", "Together these used 8.2 vCPU-hours."]}}